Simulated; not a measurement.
{"formula": "Hf6MoSb2", "space_group": "P-62m", "property": "relaxed structure and formation energy", "method": {"name": "r²SCAN", "program": "dft", "known_error": "On compounds other than oxides and halides in our tests, it missed measured formation enthalpies by 0.06 eV per atom and volumes by 1.6% on average. Its competing phases and elements may have used any of our builds. Put on one zero, their energies agreed within 0.13 meV per atom in nine of ten, but about one magnetic run in fifty ended in another state."}, "notes": ["A learned potential took the relaxation's first steps, and DFT finished it. No distortion of lower symmetry was looked for, except any that an order of spins or orbitals brings, so the crystal may be unstable against one.", "The values with spin–orbit coupling rest on a further run, with no atom moved. All the others leave it out.", "The hull is built from a list of measured and predicted phases of these elements, in the same method. Most of those were relaxed by a learned potential and then loosely by DFT, which in a few left the potential's cell as it was.", "In our tests the cohesive energies of 22 transition metals missed by 0.4 eV per atom on average, and a compound carries its elements' errors in proportion.", "The states at the Fermi level are averaged over about 0.1 eV.", "A label such as Hf1 counts that element's sites, in the structure's order.", "The formation energy is relative to hcp Hf, bcc Mo and rhombohedral Sb.", "Our list of phases has no other structure of this formula, so none was compared."], "structure": {"cell": {"a": 7.777, "c": 3.663}, "sites": [["Hf", "3f", 0.3979, 0, 0], ["Hf", "3g", 0.7506, 0, 0.5], ["Mo", "1a", 0, 0, 0], ["Sb", "2d", "1/3", "2/3", 0.5]], "relaxed_in": "r²SCAN", "before_relaxation": {"source": "a calculated one from the Open Quantum Materials Database", "space_group": "P-62m", "cell": {"a": 7.807, "c": 3.656}, "sites": [["Hf", "3f", 0.3966, 0, 0], ["Hf", "3g", 0.7496, 0, 0.5], ["Mo", "1a", 0, 0, 0], ["Sb", "2d", "1/3", "2/3", 0.5]]}}, "values": {"formation_energy_eV_per_atom": -0.365, "energy_above_hull_meV_per_atom": 43, "cohesive_energy_eV_per_atom": 5.8, "band_gap_eV": 0.0, "states_at_fermi_level_per_eV_per_atom": 0.55, "unenhanced_sommerfeld_coefficient_mJ_per_K2_per_mol_of_atoms": 1.29, "density_g_per_cm3": 12.21, "volume_Å3_per_atom": 21.32, "magnetic_order": "none", "formation_energy_with_spin_orbit_eV_per_atom": -0.367, "band_gap_with_spin_orbit_eV": 0.0, "states_at_fermi_level_with_spin_orbit_per_eV_per_atom": 0.57, "dimensions_of_bonding": 3, "is_polar": false, "nearest_neighbours_Å": {"Hf–Mo": 2.67, "Hf–Sb": 2.97}, "neighbours": {"Hf1": "4 Sb at 3.00 Å, 1 Mo at 3.09 Å and 8 Hf (4 at 3.27, 2 at 3.30 and 2 at 3.66 Å)", "Hf2": "2 Mo at 2.67 Å (87° apart), 2 Sb at 2.97 Å and 10 Hf at 3.27 to 3.66 Å", "Mo": "9 Hf (6 at 2.67 and 3 at 3.09 Å)", "Sb": "9 Hf (3 at 2.97 and 6 at 3.00 Å)"}, "shortest_distances_of_other_pairs_Å": {"Mo–Mo": 3.66, "Sb–Sb": 3.66}, "lowest_mixture_of_other_formulas": [{"formula": "Hf3Sb", "space_group": "I-4", "share_of_atoms": 0.667, "formation_energy_eV_per_atom": -0.439, "structure_is_from": "the Materials Project"}, {"formula": "HfMo2", "space_group": "Fd-3m", "share_of_atoms": 0.167, "formation_energy_eV_per_atom": -0.166, "structure_is_from": "the Materials Project"}, {"formula": "Hf2Sb", "space_group": "Pnnm", "share_of_atoms": 0.167, "formation_energy_eV_per_atom": -0.524, "structure_is_by_analogy": true}], "energy_above_that_mixture_meV_per_atom": 43}, "notes_on_the_results": {"notes": ["No lower state came from starting with parallel or opposed spins."]}, "run_times": {"relaxation_and_ground_state": ["The learned potential PET-MAD, first guess at the structure, which DFT may not use (9 atoms): 21 s on 4 vCPUs (AMD EPYC).", "r²SCAN single point, 8 runs: from 24 s (9 atoms, 360 k-points, light settings) to 76 s (18 atoms, 5×5×5 k-mesh, spin-polarised, light settings) on 4 vCPUs (Intel Xeon), summing to 5.7 min.", "r²SCAN single point, 2 runs (18 atoms, 180 k-points, spin-polarised, light settings): 36 to 37 s each on 16 vCPUs (AMD EPYC).", "r²SCAN relaxation (9 atoms, 250 k-points, 6 steps): 43 s on 4 vCPUs (Intel Xeon).", "r²SCAN single point with band energies (9 atoms, 275 k-points, bands at 132 k-points): 17 s on 16 vCPUs (AMD EPYC).", "r²SCAN single point with density of states (9 atoms, 128 k-points, 1,024-point k-mesh for the density of states): 32 s on 4 vCPUs (Intel Xeon).", "r²SCAN+SOC single point with density of states (9 atoms, 128 k-points, 1,024-point k-mesh for the density of states): 30 s on 16 vCPUs (AMD EPYC).", "Together these used 61 vCPU-minutes."]}}